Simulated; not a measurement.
{"formula": "C12H8FeMoN2O4", "space_group": "P2_1/m", "property": "band gap and magnetic moments under pressure", "method": {"name": "r²SCAN+rVV10, from cells of slightly less and more volume with the shape and atoms relaxed, at 0 K", "program": "dft", "known_error": "In our tests of r²SCAN on nine mostly stiff crystals without moments, the gap's dE/d ln V was on average 1.0 eV from the measured one and its dE/dP 7 meV per GPa, though a soft crystal's error per GPa can be many times that, and those tests say nothing of a magnet's slopes."}, "notes": ["Its molecules, chains or layers are only weakly bound to one another, so the modulus, and any slope per GPa, is rough.", "The remaining notes are on the crystal's structure and ground state.", "Without a U, the gap in r²SCAN+rVV10 of a compound with moments on an open d shell can be several times too narrow.", "r²SCAN+rVV10 can choose the wrong magnetic order, or give one to a crystal that really has none."], "caution": "Some of these results are doubtful; see the notes after them.", "values": {"gap_slope_with_pressure_meV_per_GPa": 5.3, "gap_slope_with_log_volume_eV": -0.12, "least_direct_gap_slope_with_log_volume_eV": 0.02, "log_moment_slope_with_log_volume": 0.03, "hydrostatic_bulk_modulus_GPa": 21.7}, "structure": {"cell": {"a": 8.791, "b": 6.303, "c": 10.484, "beta": 100.61}, "sites": [["N", "2e", 0.0682, 0.25, 0.3885], ["N", "2e", 0.1436, 0.25, 0.1556], ["H", "2e", 0.1225, 0.25, 0.8341], ["H", "2e", 0.1308, 0.25, 0.5874], ["H", "2e", 0.3087, 0.25, 0.0387], ["H", "2e", 0.5566, 0.25, 0.1925], ["H", "2e", 0.6261, 0.25, 0.9759], ["H", "2e", 0.6403, 0.25, 0.4366], ["H", "2e", 0.8356, 0.25, 0.8389], ["H", "2e", 0.8593, 0.25, 0.6262], ["Fe", "2e", 0.2885, 0.25, 0.34], ["Mo", "2e", 0.4975, 0.25, 0.6831], ["C", "2e", -0.0096, 0.25, 0.1597], ["C", "2e", 0.0332, 0.25, 0.5071], ["C", "2e", 0.0782, 0.25, 0.924], ["C", "2e", 0.1856, 0.25, 0.0402], ["C", "2e", 0.6768, 0.25, 0.1818], ["C", "2e", 0.7158, 0.25, 0.0622], ["C", "2e", 0.7598, 0.25, 0.4231], ["C", "2e", 0.7926, 0.25, 0.2969], ["C", "2e", 0.874, 0.25, 0.0477], ["C", "2e", 0.881, 0.25, 0.5278], ["C", "2e", 0.9222, 0.25, 0.9272], ["C", "2e", 0.9499, 0.25, 0.2847], ["O", "2e", 0.3747, 0.25, 0.7929], ["O", "2e", 0.3854, 0.25, 0.5227], ["O", "4f", 0.3837, 0.5169, 0.2946]], "relaxed_in": "r²SCAN+rVV10", "starting_structure": "a measured one from the Crystallography Open Database"}, "ground_state": {"method": "r²SCAN+rVV10", "program": "dft", "energy_above_hull_meV_per_atom": 173, "band_gap_eV": 0.58, "magnetic_order": "ferromagnetic", "kind_of_order_is_decided_in_this_method": false}, "notes_on_the_results": {"notes": ["With 2% less and more volume (steps of 0.02 in ln V), and the shape and atoms relaxed, in the same magnetic order, the pressure changes by +0.47 and −0.39 GPa, which is a bulk modulus of 21.7 GPa. Each 1% of volume changes a by 0.24%, b by 0.37% and c by 0.40%, and the angles too.", "The r²SCAN+rVV10 gap changes by +2 meV when squeezed and by −2 meV when stretched, so dE/d ln V is −0.12 eV and dE/dP is 5.3 meV per GPa.", "The least direct gap changes by 0 meV when squeezed and by +1 meV when stretched, so its dE/d ln V is 0.02 eV and its dE/dP is −1.1 meV per GPa.", "The integral of the spin density's size, which is 0.16 μB per atom, changes by −0.06% when squeezed and by +0.08% when stretched, so d ln m/d ln V is 0.03. The net moment doesn't change.", "Its elastic constants didn't settle whether the structure is mechanically stable, and these results are for it with its symmetry kept.", "A slope of under 1 eV in the volume is within the method's error, so even its sign is unsure.", "The remaining notes are on the crystal's structure and ground state.", "The crystal's relaxation moved far from the starting structure.", "Its volume ends 6% smaller than in the measured structure from which it began. The calculation leaves out thermal and zero-point expansion.", "The magnetic order is undecided, since the lowest states are too close to rank with confidence."]}, "run_times": {"this_property": ["r²SCAN+rVV10 relaxation in a fixed cell, 9 runs (56 atoms, 72 k-points, spin-polarised): from 37 s (1 step) to 2.5 min (7 steps) on 16 vCPUs (AMD EPYC), summing to 13 min.", "r²SCAN+rVV10 single point with band energies, 3 runs (56 atoms, 72 k-points, bands at 43 k-points, spin-polarised): 50 to 62 s each on 16 vCPUs (AMD EPYC), summing to 2.9 min.", "Together these used 4.3 vCPU-hours."]}}